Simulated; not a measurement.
{"formula": "ZnSc2S4", "space_group": "Fd-3m", "property": "an insulator's quasiparticle gap, as photoemission measures it", "method": {"name": "G₀W₀, starting from the crystal as relaxed in r²SCAN", "program": "dft", "settings": {"start": "PBE"}, "as_run": ["G₀W₀ from PBE, by the DFT code, on the structure that r²SCAN relaxed in the DFT code, with the screening's full dependence on frequency and without spin–orbit coupling or phonons."], "by_quantity": ["band gap, least direct gap: G₀W₀ from PBE"], "in_general": "One step of many-body perturbation theory corrects a starting functional's band edges for screened exchange and correlation. Excitons, phonons and spin–orbit coupling, which usually lower absorption edges, are left out. Started from r²SCAN it averaged 0.1 eV above 24 simple solids' measured gaps, and started from HSE06 0.3, scattering by 0.2. From r²SCAN, shallow filled d levels left gaps too narrow, by 1.4 eV in CuCl and 0.5 in ZnO, probably partly because our basis is incomplete. The DFT code calculates the quasiparticle levels. Our own scripts extrapolate them in plane waves and k-points, interpolate the corrections onto the crystal's denser bands, and for heavy atoms may estimate spin–orbit coupling from its effect in r²SCAN.", "caveats": ["One step of GW depends on its start. From PBE it usually leaves gaps too narrow, most with shallow filled d levels, or where it more than doubles PBE's gap."]}, "notes": ["G₀W₀ from PBE, by the DFT code, on the structure that r²SCAN relaxed in the DFT code, with the screening's full dependence on frequency and without spin–orbit coupling or phonons."], "values": {"band_gap_by_G₀W₀_from_PBE_in_eV": 1.89, "least_direct_gap_by_G₀W₀_from_PBE_in_eV": 1.89, "excess_of_the_least_direct_gap_over_the_band_gap_by_G₀W₀_from_PBE_in_eV": 0}, "structure": {"origin_choice": 2, "cell": {"a": 10.491}, "sites": [["Zn", "8a", 0.125, 0.125, 0.125], ["Sc", "16d", 0.5, 0.5, 0.5], ["S", "32e", 0.2545, 0.2545, 0.2545]], "relaxed_in": "r²SCAN", "starting_structure": "a calculated one from the Materials Project"}, "notes_on_the_results": {"notes": ["Band gap by G₀W₀: 1.89 eV, direct, at Γ.", "In PBE, G₀W₀'s two edge states lie 0.54 eV apart. With bare exact exchange in place of PBE's exchange and correlation they would lie 8.3 eV apart, so screening takes back 6.4 eV. The quasiparticles' weights Z are 0.75 at the top and 0.76 at the bottom.", "Convergence: 128 k-points, with the screening and the empty bands cut off at 100 eV, give an unconverged 1.80 eV. Extrapolating the mesh, from 64 and 128 points, changes that by +0.02 eV. Extrapolating the basis, by runs with harder PAW files and cutoffs of up to 260 eV on a coarser mesh, and by a remainder that is fitted to higher cutoffs in small cells, changes it by +0.08 eV. The numerical error is about ±0.06 eV, mostly from the basis.", "Spin–orbit coupling narrows r²SCAN's gap by 0.03 eV."], "on_the_method": {"caveats": ["The numerical error is about ±0.06 eV, mostly from the basis."], "uncertainty_of_the_calculation": {"band gap": "0.06 eV"}}}, "run_times": {"this_calculation": ["G₀W₀@PBE quasiparticle energies with their ground state, 4 runs (14 atoms): from 38 s (4 k-points, 713 bands, 100 eV screening cutoff) to 6.4 min (4 k-points, 1,455 bands, 165 eV screening cutoff) on 4 vCPUs (AMD EPYC), summing to 9.3 min.", "G₀W₀@PBE quasiparticle energies with their ground state, 2 runs (14 atoms): 6.1 min (4 k-points, 2,814 bands, 260 eV screening cutoff) and 8.8 min (4×4×4 k-mesh, 713 bands, 100 eV screening cutoff) on 16 vCPUs (AMD EPYC).", "G₀W₀@PBE quasiparticle energies with their ground state (14 atoms, 128 k-points, 713 bands, 100 eV screening cutoff): 14 min on 60 vCPUs (AMD EPYC).", "r²SCAN single point with band energies (14 atoms, 5×5×5 k-mesh, bands at 8 k-points): 8 s on 4 vCPUs (Intel Xeon).", "r²SCAN+SOC single point with band energies (14 atoms, 4×4×4 k-mesh, with a search for the band edges over many further k-points): 8 s on 16 vCPUs (AMD EPYC).", "Together these used 18 vCPU-hours."]}}